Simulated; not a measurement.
{"material": "amorphous SiO₂/largely crystalline HfO₂ with an oxide layer of 75% Gd and 25% B", "family": "dipole layers between amorphous silica and largely crystalline hafnia", "design": {"dopant": "B", "codopant": "Gd", "share": 75}, "added_cations_1e14_per_cm2": {"B": 1.81, "Gd": 5.44}, "method": "Learned potentials made this structure. NEP89 quenched the two films, and PET-MAD relaxed them, and then, with every mass set to 25 u, melted the middle of the stack at 5000 K, held it at 3200 K for 4.5 ps, cooled it to 1400 K in 9 ps and then to 100 K, and relaxed it. r²SCAN in VASP at 420 eV (PAW, Γ point, dipole correction) then relaxed it for up to 12 steps, towards 0.12 eV/Å. Atoms tagged 0 stayed where the potentials put them, and those tagged 2 moved as one body. A threshold shift is the vacuum step of a blank, which is the same stack with a layer of HfO₂, less this stack's. The learned potential is poor for open 4f shells, so it melted Y in place of Gd, and only the DFT relaxation tells the two apart. There Gd is trivalent, with its 4f electrons held in the core, so their levels are left out of the gap. Our DFT code has no PAW file of Eu, Gd or Yb with 4f in the core, so VASP calculated these cells. The undoped ones are our DFT code's.", "check_against_measurements": "This method missed its check: for six elements, differences between mean shifts were 0.32 V off, where 0.25 was allowed and predicting no change gives 0.44. That supports a large change's direction, and not its size. The other quantities are unchecked. No measured shift was compared for B. Measured with Gd alone, in other stacks: about −0.35 V from a cap of unknown dose, though +0.11 V without the gate's silicon overlayer (Caraveo-Frescas et al., Applied Physics Letters, 2012).", "limits": "There is no silicon channel, gate metal or fixed charge, and the layer was put at the interface by hand. The potentials have no explicit long-range electrostatics. PET-MAD's energies favour large dipoles more than r²SCAN's do, so it probably exaggerates differences between layers. The slab's free faces can set its gap. The melt's height is fixed by an assumed volume for each oxide, which the added thickness mostly repeats.", "note": "This is one small glass. Its step scatters from glass to glass by 0.6 to 1.2 V, depending on the layer, so only the mean of many is a prediction. A state's shares are of its weight inside VASP's PAW spheres, and another division would give other shares.", "zero_of_the_shifts": "The blank only adds HfO₂ to HfO₂, which should shift nothing, yet its vacuum step lies 0.26 ± 0.05 V from that of the stack with no layer, for an unknown cause. So the zero of these shifts is unsure by about that much, and those from the blank were mostly more negative than the measured ones.", "threshold_shift_of_all_cells_V": {"mean": -0.361, "standard_error": 0.087, "cells": 128, "mean_from_the_stack_with_no_layer": -0.096}, "r2SCAN": {"vacuum_step_hafnia_less_silica_eV": -1.003, "slab_gap_eV": 4.231, "highest_filled_state_shares": {"O": 0.91, "Si": 0.0, "Hf": 0.08, "Gd": 0.0, "B": 0.0}, "lowest_empty_state_shares": {"O": 0.14, "Si": 0.0, "Hf": 0.84, "Gd": 0.01, "B": 0.0}, "threshold_shift_V": 0.269, "largest_force_left_eV_per_angstrom": 0.667, "dopants": {"B": {"effective_coordination_number": 2.82, "oxygen_bond_angstrom": 1.373, "share_of_its_oxygens_on_Si": 0.33, "share_of_its_oxygens_on_Hf": 0.17}, "Gd": {"effective_coordination_number": 5.08, "oxygen_bond_angstrom": 2.276, "share_of_its_oxygens_on_Si": 0.36, "share_of_its_oxygens_on_Hf": 0.64}}, "Si_O_Si_bridges": 43, "oxygens_on_one_Si": 10, "O_O_bonds": 0}, "structure_from_the_learned_potentials": {"cell_angstrom": [10.5, 10.5, 29.0], "elements": "O O Si O O O O O O O Si O O O Si Si O O Si Si O O Si Si O O Si O Si Si O Si Si Si Si Si O Si Si O Si O Si O O O O O Si O O O O O O Si O O O O O O O Si O O Si O O O O O O Hf Hf Hf O O O Hf O O O O O Hf O O O Hf Hf Hf O O O Hf O O O O O Hf O O O O O O O Hf O O O O Hf O Hf O O Hf Hf O O O Hf O O O O O Hf O Hf Hf Hf Hf O Hf O O O Hf O Hf O O O Gd B O O Gd O Gd O Gd O O O Gd B O Gd O", "tags": "10100010110100101111011010000011100011111111101011110000100000100001011122112221211122111112122221211212212122121111121221112222222111121112222111111111111111111111", "positions_angstrom": [[8.596, 8.864, 9.952], [10.096, 2.97, 6.013], [1.382, 9.688, 11.315], [10.276, 7.886, 8.136], [8.275, 9.634, 7.493], [0.673, 5.413, 7.255], [8.12, 4.627, 10.421], [6.567, 9.819, 5.348], [1.118, 6.282, 9.722], [1.305, 0.406, 12.422], [7.968, 6.648, 6.362], [6.099, 6.309, 12.825], [10.433, 0.871, 7.558], [6.603, 4.826, 8.354], [6.637, 7.462, 11.807], [10.237, 1.318, 6.003], [4.337, 4.463, 13.33], [4.729, 9.248, 18.264], [8.708, 1.549, 12.071], [1.527, 4.915, 10.529], [8.426, 7.992, 5.506], [7.449, 1.975, 12.956], [4.878, 5.42, 12.146], [3.906, 7.888, 7.912], [3.915, 6.575, 11.47], [9.047, 0.356, 5.379], [1.273, 0.52, 8.389], [5.052, 3.951, 6.533], [8.095, 9.594, 5.88], [8.754, 8.41, 8.445], [2.617, 4.215, 9.561], [4.065, 8.14, 11.025], [3.067, 2.652, 9.548], [2.573, 0.771, 5.849], [4.541, 2.48, 6.984], [5.128, 10.182, 6.013], [2.8, 8.983, 11.565], [6.513, 1.276, 14.138], [9.062, 8.968, 11.485], [8.089, 7.968, 12.301], [6.69, 5.184, 9.939], [5.495, 8.622, 11.675], [5.527, 2.373, 16.66], [3.359, 2.027, 10.967], [7.102, 10.469, 14.855], [2.347, 10.496, 7.284], [5.508, 4.553, 10.893], [4.578, 6.407, 7.763], [9.28, 3.609, 9.985], [0.098, 4.067, 10.802], [6.704, 6.766, 10.327], [8.808, 2.17, 10.58], [7.896, 7.128, 7.931], [5.435, 1.147, 6.695], [3.135, 2.264, 6.187], [9.962, 4.317, 6.975], [8.772, 10.458, 11.983], [4.354, 2.448, 8.59], [2.32, 7.533, 7.674], [6.473, 6.124, 6.005], [8.878, 5.3, 6.252], [1.109, 0.936, 5.168], [4.111, 8.385, 9.43], [0.96, 6.769, 8.149], [9.624, 3.639, 8.422], [4.681, 8.892, 6.899], [5.628, 5.337, 7.156], [1.754, 1.959, 8.904], [3.78, 10.468, 5.089], [0.113, 0.392, 14.559], [6.342, 2.481, 15.262], [1.155, 10.1, 9.74], [5.786, 5.694, 21.9], [7.041, 2.192, 23.482], [0.475, 5.762, 16.257], [6.151, 2.063, 19.881], [8.509, 5.697, 22.087], [5.787, 2.193, 21.899], [5.749, 0.444, 23.856], [3.67, 7.45, 18.372], [5.747, 7.449, 23.856], [10.358, 2.393, 17.972], [2.071, 2.864, 14.564], [2.397, 6.104, 19.193], [0.494, 3.945, 23.848], [9.625, 7.445, 22.374], [4.356, 7.776, 15.978], [10.124, 7.433, 20.119], [4.665, 3.85, 20.161], [3.228, 0.283, 18.399], [8.75, 7.454, 18.239], [7.043, 9.191, 23.482], [7.362, 7.449, 19.993], [3.261, 2.196, 22.096], [5.79, 9.19, 21.898], [9.624, 3.945, 22.374], [0.495, 0.444, 23.849], [7.543, 5.739, 18.115], [8.511, 9.194, 22.088], [4.777, 5.72, 18.221], [7.153, 0.38, 19.866], [4.373, 7.448, 22.386], [7.212, 8.712, 17.779], [8.191, 7.443, 23.904], [2.936, 3.945, 23.908], [4.711, 7.482, 20.189], [5.748, 3.947, 23.857], [1.866, 3.879, 20.093], [8.188, 3.945, 23.9], [1.786, 9.194, 23.481], [9.858, 3.875, 20.222], [0.494, 7.445, 23.849], [1.776, 0.514, 16.842], [9.934, 0.534, 20.293], [6.234, 5.672, 19.715], [1.503, 5.687, 14.545], [0.78, 2.155, 19.793], [0.537, 5.689, 21.892], [7.201, 3.881, 19.999], [1.787, 5.693, 23.48], [7.043, 5.695, 23.481], [1.892, 0.462, 19.93], [4.557, 0.708, 20.046], [10.225, 3.975, 15.665], [9.624, 0.446, 22.375], [3.259, 9.197, 22.096], [2.935, 0.446, 23.911], [3.26, 5.696, 22.094], [0.534, 2.193, 21.894], [8.19, 0.444, 23.903], [4.375, 0.446, 22.387], [6.606, 2.541, 17.877], [1.294, 2.479, 16.534], [0.52, 9.403, 19.769], [6.242, 9.126, 19.72], [4.376, 3.947, 22.384], [9.741, 7.354, 16.28], [3.333, 4.221, 18.692], [4.423, 3.559, 16.722], [0.536, 9.19, 21.894], [8.507, 2.194, 22.087], [1.788, 2.194, 23.48], [2.933, 7.445, 23.909], [0.625, 5.519, 19.883], [4.809, 0.912, 16.886], [10.11, 5.589, 18.163], [9.949, 9.187, 18.127], [0.556, 4.077, 13.47], [2.974, 7.876, 15.799], [2.581, 2.308, 18.301], [2.379, 6.893, 16.647], [0.441, 9.393, 16.092], [2.0, 4.82, 12.044], [8.584, 3.814, 18.273], [0.14, 8.683, 11.675], [3.569, 2.317, 12.982], [5.045, 0.995, 13.56], [10.098, 1.985, 12.873], [1.992, 4.399, 16.988], [3.462, 5.063, 15.35], [0.353, 0.844, 13.352], [2.254, 8.725, 15.111], [5.863, 9.453, 16.269], [2.205, 8.898, 18.605]]}, "structure_after_r2SCAN": {"cell_angstrom": [10.5, 10.5, 29.0], "elements": "O O Si O O O O O O O Si O O O Si Si O O Si Si O O Si Si O O Si O Si Si O Si Si Si Si Si O Si Si O Si O Si O O O O O Si O O O O O O Si O O O O O O O Si O O Si O O O O O O Hf Hf Hf O O O Hf O O O O O Hf O O O Hf Hf Hf O O O Hf O O O O O Hf O O O O O O O Hf O O O O Hf O Hf O O Hf Hf O O O Hf O O O O O Hf O Hf Hf Hf Hf O Hf O O O Hf O Hf O O O Gd B O O Gd O Gd O Gd O O O Gd B O Gd O", "tags": "10100010110100101111011010000011100011111111101011110000100000100001011122112221211122111112122221211212212122121111121221112222222111121112222111111111111111111111", "positions_angstrom": [[8.605, 8.887, 9.95], [10.096, 2.97, 6.013], [1.343, 9.779, 11.285], [10.276, 7.886, 8.136], [8.275, 9.634, 7.493], [0.673, 5.413, 7.255], [8.118, 4.69, 10.412], [6.567, 9.819, 5.348], [1.157, 6.321, 9.725], [1.264, 0.608, 12.228], [7.968, 6.648, 6.362], [6.06, 6.416, 12.806], [10.433, 0.871, 7.558], [6.603, 4.826, 8.354], [6.606, 7.561, 11.778], [10.237, 1.318, 6.003], [4.339, 4.611, 13.359], [4.911, 9.856, 18.084], [8.713, 1.697, 12.028], [1.562, 4.936, 10.5], [8.426, 7.992, 5.506], [7.442, 2.332, 12.766], [4.847, 5.503, 12.12], [3.906, 7.888, 7.912], [3.88, 6.669, 11.473], [9.047, 0.356, 5.379], [1.273, 0.52, 8.389], [5.052, 3.951, 6.533], [8.095, 9.594, 5.88], [8.754, 8.41, 8.445], [2.604, 4.214, 9.504], [4.02, 8.23, 11.015], [3.094, 2.661, 9.576], [2.573, 0.771, 5.849], [4.541, 2.48, 6.984], [5.128, 10.182, 6.013], [2.754, 9.061, 11.559], [6.671, 1.792, 14.115], [9.006, 9.102, 11.497], [8.032, 8.096, 12.317], [6.684, 5.241, 9.931], [5.459, 8.716, 11.644], [5.724, 3.002, 16.53], [3.465, 2.13, 11.01], [7.42, 11.102, 14.871], [2.347, 10.496, 7.284], [5.483, 4.641, 10.876], [4.578, 6.407, 7.763], [9.292, 3.682, 9.978], [0.091, 4.192, 10.794], [6.7, 6.831, 10.315], [8.87, 2.219, 10.509], [7.896, 7.128, 7.931], [5.435, 1.147, 6.695], [3.135, 2.264, 6.187], [9.962, 4.317, 6.975], [8.663, 10.597, 11.956], [4.354, 2.448, 8.59], [2.32, 7.533, 7.674], [6.473, 6.124, 6.005], [8.878, 5.3, 6.252], [1.109, 0.936, 5.168], [4.083, 8.424, 9.418], [0.96, 6.769, 8.149], [9.624, 3.639, 8.422], [4.681, 8.892, 6.899], [5.628, 5.337, 7.156], [1.781, 1.918, 8.978], [3.78, 10.468, 5.089], [0.18, 0.406, 14.392], [6.542, 3.088, 15.127], [1.121, 10.045, 9.683], [6.046, 6.362, 21.751], [7.301, 2.86, 23.333], [0.67, 6.349, 16.109], [6.403, 2.706, 19.742], [8.769, 6.364, 21.938], [6.047, 2.86, 21.75], [6.009, 1.111, 23.707], [3.864, 8.076, 18.261], [6.007, 8.116, 23.707], [10.611, 2.996, 17.91], [1.871, 3.059, 14.498], [2.587, 6.75, 19.002], [0.754, 4.612, 23.699], [9.885, 8.112, 22.226], [4.644, 8.053, 15.798], [10.362, 8.083, 20.0], [4.903, 4.533, 20.019], [3.467, 0.924, 18.287], [8.949, 8.101, 18.088], [7.303, 9.858, 23.333], [7.573, 8.104, 19.842], [3.521, 2.863, 21.947], [6.049, 9.857, 21.749], [9.884, 4.612, 22.225], [0.755, 1.111, 23.7], [7.739, 6.394, 17.97], [8.771, 9.861, 21.939], [4.966, 6.36, 18.068], [7.378, 1.017, 19.691], [4.633, 8.115, 22.237], [7.384, 9.333, 17.62], [8.45, 8.11, 23.756], [3.196, 4.612, 23.759], [4.923, 8.141, 20.028], [6.008, 4.614, 23.708], [2.099, 4.552, 19.951], [8.448, 4.612, 23.751], [2.046, 9.861, 23.332], [10.108, 4.534, 20.091], [0.754, 8.112, 23.7], [2.007, 1.16, 16.774], [10.183, 1.197, 20.158], [6.462, 6.3, 19.559], [1.681, 6.104, 14.401], [1.046, 2.801, 19.703], [0.797, 6.356, 21.743], [7.433, 4.53, 19.852], [2.047, 6.36, 23.331], [7.302, 6.362, 23.332], [2.129, 1.1, 19.798], [4.807, 1.354, 19.907], [10.316, 4.588, 15.683], [9.884, 1.113, 22.227], [3.519, 9.864, 21.947], [3.195, 1.113, 23.762], [3.52, 6.364, 21.945], [0.794, 2.86, 21.745], [8.45, 1.111, 23.754], [4.635, 1.113, 22.238], [6.791, 3.22, 17.744], [1.522, 3.101, 16.523], [0.732, 10.056, 19.638], [6.458, 9.767, 19.534], [4.635, 4.614, 22.236], [9.949, 7.934, 16.152], [3.555, 4.87, 18.565], [4.604, 4.174, 16.562], [0.796, 9.857, 21.745], [8.767, 2.861, 21.938], [2.048, 2.862, 23.331], [3.193, 8.112, 23.76], [0.835, 6.174, 19.75], [5.022, 1.548, 16.808], [10.338, 6.251, 18.033], [10.15, 9.799, 18.017], [0.519, 4.408, 13.465], [3.338, 8.544, 15.61], [2.84, 2.956, 18.207], [2.43, 7.741, 16.404], [0.905, 9.818, 16.084], [2.09, 4.804, 11.997], [8.84, 4.457, 18.085], [0.082, 8.828, 11.731], [3.497, 2.447, 13.07], [5.167, 1.33, 13.786], [10.071, 2.136, 12.868], [2.238, 5.068, 16.84], [3.77, 5.799, 15.249], [0.36, 0.986, 13.24], [2.942, 9.636, 14.99], [5.975, 10.02, 16.035], [2.403, 9.54, 18.469]]}, "run_times": ["melt and quench of 2 cells with the learned potential PET-MAD, 64 runs (164 atoms): 2,567 to 9,556 s each on 4 vCPUs (AMD EPYC, Intel Xeon).", "r²SCAN relaxation in VASP, 128 runs (164 atoms): 756 to 5,720 s each on 16 vCPUs (AMD EPYC, Intel Xeon).", "HSE06 single point in VASP, 4 runs (164 atoms): 1,456 to 2,248 s each on 16 vCPUs (AMD EPYC, Intel Xeon)."]}